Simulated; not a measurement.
{"formula": "NbFe4Cu", "space_group": "F-43m", "property": "magnetic moments under pressure", "method": {"name": "r²SCAN, from cells of slightly less and more volume with the shape and atoms relaxed, at 0 K", "program": "dft", "known_error": "In our tests of r²SCAN on three strongly magnetic metals, the net moment's fall with pressure was within 12% of the measured one in two of them, but three times too small in YFe₂, and in 29 crystals whose d ln m/d ln V was 1 or more, another meta-GGA found no magnetic order in half, and typically differed by a factor of two in the rest."}, "notes": ["The remaining notes are on the crystal's structure and ground state.", "r²SCAN puts the magnetic metals Cr, Fe and Co too low in energy beside many of their compounds, so one that has been made can seem unstable, most of all where that element is among its competing phases.", "r²SCAN can give a metal moments that are too large, or that the real one lacks, and can choose the wrong order."], "caution": "Some of these results are doubtful; see the notes after them.", "values": {"log_moment_slope_with_log_volume": 2.02, "hydrostatic_bulk_modulus_GPa": 127}, "structure": {"cell": {"a": 6.726}, "sites": [["Nb", "4a", 0, 0, 0], ["Fe", "16e", 0.6249, 0.6249, 0.6249], ["Cu", "4c", 0.25, 0.25, 0.25]], "relaxed_in": "r²SCAN", "starting_structure": "a calculated one from the Alexandria database"}, "ground_state": {"method": "r²SCAN", "program": "dft", "energy_above_hull_meV_per_atom": 108, "magnetic_order": "ferrimagnetic"}, "notes_on_the_results": {"notes": ["With 0.5% less and more volume (steps of 0.005 in ln V), and the shape and atoms relaxed, in the same magnetic order, the pressure changes by +0.636 and −0.637 GPa, which is a bulk modulus of 127 GPa.", "The integral of the spin density's size, which is 1.92 μB per atom, changes by −1.04% when squeezed and by +0.98% when stretched, so d ln m/d ln V is 2.02. The net moment changes by −0.0661 and +0.0622 μB per formula unit.", "The usual steps of 2%, with a looser tolerance on the forces, were set aside, since their pressures changed unevenly. That may be the crystal's own response, in which case these results hold only for small changes of volume, or it may be numerical, as where a run ends in a higher electronic state.", "Its elastic constants give a hydrostatic bulk modulus of 120 GPa instead, so the modulus and any slopes are rough.", "The three cells that give the values were all relaxed in the DFT code. The run times, inputs and messages also cover those of the larger steps."]}, "run_times": {"this_property": ["r²SCAN relaxation in a fixed cell, 3 runs (6 atoms, 11×11×11 k-mesh, spin-polarised, 3 steps): 11 to 18 s each on 16 vCPUs (AMD EPYC), summing to 44 s.", "r²SCAN relaxation in a fixed cell, 3 runs (6 atoms, 11×11×11 k-mesh, spin-polarised): from 30 s (2 steps) to 38 s (3 steps) on 4 vCPUs (Intel Xeon), summing to 1.7 min.", "Together these used 19 vCPU-minutes."]}}